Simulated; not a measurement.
{"series": "TaI* → Ta* + I*, on the clean faces of conductors", "what_changes": "the face", "about": "These values are gathered from the members' own records, and the series may have further members that aren't given here. A pair of members is compared in the methods that have both. The methods disagree on it if two put it in opposite orders, each by more than any stated margin, and it's otherwise too close to tell if one is within that margin. Signs are counted likewise. A percentage is null where the mean size is within the margin. Agreement between methods doesn't show that they're right.", "quantities": [{"quantity": "the reaction's energy, in eV", "methods_and_checks": ["Plane-wave PAW DFT. rev-vdW-DF2 made the structures and vibrations, from starts that learned potentials proposed, and r²SCAN+rVV10, optB88-vdW and RPBE are single points on those structures. optB88-vdW is close kin to rev-vdW-DF2, so their agreement shows little, and RPBE has no dispersion, so it binds large fragments too weakly. A star marks what is adsorbed. Each fragment is alone in its cell on a clean face, where a film that grows is crowded and rough. Energies are electronic, with no zero-point energy unless they say so. Against 9 binding energies of H, O and small molecules on Ru, Rh and Ir, derived from measurements, the mean absolute error was 0.33 eV (29% of the mean size) in rev-vdW-DF2, 0.49 (43%) in r²SCAN+rVV10, 0.33 (29%) in optB88-vdW and 0.29 (25%) in RPBE. In rev-vdW-DF2, all of them were too strong. RPBE's error is mostly that of NH₃ and two alkanes, which it binds too weakly or not at all. In rev-vdW-DF2, 7 differences between them of over 0.2 eV (0.61 on average) were 25% off, and 100% had the right sign. So rev-vdW-DF2 missed our pass mark (0.2 eV and 25%, with differences under 50% off and 85% right in sign). Trends between faces are barely tested. No measured case had a halogen, a precursor or a large ligand, or was on Mo or a compound. In all 26 whole reactions that were checked against tabulated enthalpies (of metal halides, carbonyls and RuO₄), all four methods put the way from the gaseous precursor to the film too far uphill, by a mean 1.6 to 1.9 eV a molecule (47% to 57% of the mean size). Their spread doesn't show this error, and how it's shared among the steps is unknown."], "members": [{"member": "Al₃Ta(110)", "rev-vdW-DF2": 0.67, "r²SCAN+rVV10": 0.79, "optB88-vdW": 0.66, "RPBE": 0.63}, {"member": "TaSi₂(10-12)", "note": "I* moves an atom of the slab by 1.39 Å, so it doesn't simply lie on the face as that was cut.", "rev-vdW-DF2": 0.98, "r²SCAN+rVV10": 1.09, "optB88-vdW": 1.02, "RPBE": 1.36}, {"member": "ε-TaN(10-11)", "rev-vdW-DF2": 0.25, "r²SCAN+rVV10": 0.32, "optB88-vdW": 0.27, "RPBE": 0.58}], "agreement": {"margin": 0.05, "all methods but RPBE": {"on_each_member's_sign": {"agree": 3, "disagree": 0}, "on_each_pair's_order": {"agree": 3, "disagree": 0}}, "all methods": {"on_each_member's_sign": {"agree": 3, "disagree": 0}, "on_each_pair's_order": {"agree": 2, "disagree": 0, "too_close_to_tell": 1}}, "r²SCAN+rVV10 against rev-vdW-DF2": {"on_each_member's_sign": {"agree": 3, "disagree": 0}, "on_each_pair's_order": {"agree": 3, "disagree": 0}, "mean_difference": 0.1, "mean_absolute_difference_as_percent_of_the_mean_size": 15.8, "mean_absolute_difference_in_changes_between_members_as_percent_of_their_mean_size": 6.8}, "optB88-vdW against rev-vdW-DF2": {"on_each_member's_sign": {"agree": 3, "disagree": 0}, "on_each_pair's_order": {"agree": 3, "disagree": 0}, "mean_difference": 0.0167, "mean_absolute_difference_as_percent_of_the_mean_size": 3.7, "mean_absolute_difference_in_changes_between_members_as_percent_of_their_mean_size": 6.8}, "RPBE against rev-vdW-DF2": {"on_each_member's_sign": {"agree": 3, "disagree": 0}, "on_each_pair's_order": {"agree": 2, "disagree": 0, "too_close_to_tell": 1}, "mean_difference": 0.223, "mean_absolute_difference_as_percent_of_the_mean_size": 39.5, "mean_absolute_difference_in_changes_between_members_as_percent_of_their_mean_size": 57.5}}}, {"quantity": "the barrier, as the rise from the reactants to the highest of them, the top and the products, in eV", "methods_and_checks": ["Plane-wave PAW DFT. rev-vdW-DF2 made the structures and vibrations, from starts that learned potentials proposed, and r²SCAN+rVV10, optB88-vdW and RPBE are single points on those structures. optB88-vdW is close kin to rev-vdW-DF2, so their agreement shows little, and RPBE has no dispersion, so it binds large fragments too weakly. A star marks what is adsorbed. Each fragment is alone in its cell on a clean face, where a film that grows is crowded and rough. Energies are electronic, with no zero-point energy unless they say so. Against 15 barriers of small molecules on Ru, Rh, Ir and NiAl, derived from measurements (three are those of functionals that match molecular beams, one of them RPBE), the mean absolute error was 0.41 eV (46% of the mean size) in rev-vdW-DF2, 0.50 (55%) in r²SCAN+rVV10, 0.35 (39%) in optB88-vdW and 0.16 (18%) in RPBE. On average rev-vdW-DF2 put the 7 from the gas 0.56 eV (77%) too low, the 5 splittings on the surface 0.29 eV (31%) too low and the 3 recombinations 0.28 eV (22%) too high. In rev-vdW-DF2, 29 differences between them of over 0.2 eV (0.87 on average) were 58% off, and 86% had the right sign. So rev-vdW-DF2 missed our pass mark (0.2 eV and 25%, with differences under 50% off and 85% right in sign). RPBE met it. Trends between faces are barely tested. No measured case had a halogen, a precursor or a large ligand, or was on Mo or a silicide. In all 26 whole reactions that were checked against tabulated enthalpies (of metal halides, carbonyls and RuO₄), all four methods put the way from the gaseous precursor to the film too far uphill, by a mean 1.6 to 1.9 eV a molecule (47% to 57% of the mean size). Their spread doesn't show this error, and how it's shared among the steps is unknown."], "members": [{"member": "Al₃Ta(110)", "rev-vdW-DF2": 0.85, "r²SCAN+rVV10": 0.98, "optB88-vdW": 0.82, "RPBE": 0.81}, {"member": "TaSi₂(10-12)", "note": "I* moves an atom of the slab by 1.39 Å, so it doesn't simply lie on the face as that was cut. The top moves distant atoms of the slab by up to 0.74 Å, so its energy may include a change of the face itself.", "rev-vdW-DF2": 1.49, "r²SCAN+rVV10": 1.58, "optB88-vdW": 1.46, "RPBE": 1.83}, {"member": "ε-TaN(10-11)", "rev-vdW-DF2": 0.34, "r²SCAN+rVV10": 0.42, "optB88-vdW": 0.37, "RPBE": 0.72}], "agreement": {"margin": 0.05, "all methods but RPBE": {"on_each_member's_sign": {"agree": 3, "disagree": 0}, "on_each_pair's_order": {"agree": 3, "disagree": 0}}, "all methods": {"on_each_member's_sign": {"agree": 3, "disagree": 0}, "on_each_pair's_order": {"agree": 3, "disagree": 0}}, "r²SCAN+rVV10 against rev-vdW-DF2": {"on_each_member's_sign": {"agree": 3, "disagree": 0}, "on_each_pair's_order": {"agree": 3, "disagree": 0}, "mean_difference": 0.1, "mean_absolute_difference_as_percent_of_the_mean_size": 11.2, "mean_absolute_difference_in_changes_between_members_as_percent_of_their_mean_size": 4.3}, "optB88-vdW against rev-vdW-DF2": {"on_each_member's_sign": {"agree": 3, "disagree": 0}, "on_each_pair's_order": {"agree": 3, "disagree": 0}, "mean_difference": -0.01, "mean_absolute_difference_as_percent_of_the_mean_size": 3.4, "mean_absolute_difference_in_changes_between_members_as_percent_of_their_mean_size": 5.2}, "RPBE against rev-vdW-DF2": {"on_each_member's_sign": {"agree": 3, "disagree": 0}, "on_each_pair's_order": {"agree": 3, "disagree": 0}, "mean_difference": 0.227, "mean_absolute_difference_as_percent_of_the_mean_size": 28.4, "mean_absolute_difference_in_changes_between_members_as_percent_of_their_mean_size": 36.5}}}]}